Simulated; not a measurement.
{"formula": "BiIn3Se6", "space_group": "P2_1/m", "property": "band gap", "method": {"name": "HSE06, without phonons or spin–orbit coupling, but for the values that name the coupling", "program": "dft", "known_error": "In our tests on 56 compounds of Tl, Pb or Bi, HSE06 without spin–orbit coupling missed the measured gap by 0.5 eV on average, and was usually too wide."}, "notes": ["HSE06's band edges were sought on its k-mesh, at points where the ground state's bands lie at or near their edges, and where its own levels pointed to a narrower gap. So a place that symmetry doesn't fix is usually taken from those bands, and is only rough.", "The change that spin–orbit coupling makes to the gap is from HSE06 made self-consistent with it.", "HSE06's band edges weren't searched for again with the coupling, so its gap with that may really be narrower.", "In our tests on 16 gaps under 4 eV, HSE06 with the coupling was 0.2 eV narrower than measured on average, and it can be 1 eV narrower in an ionic crystal.", "Coordinates of k are in the reciprocal axes of the conventional cell."], "caution": "The crystal's structure or ground state is in some doubt; see the notes after the results.", "structure": {"cell": {"a": 13.11, "b": 4.032, "c": 13.149, "beta": 129.74}, "sites": [["Bi", "2e", 0.094, 0.25, 0.1842], ["In", "2e", 0.2736, 0.25, 0.9852], ["In", "2e", 0.4843, 0.25, 0.6125], ["In", "2e", 0.8822, 0.25, 0.3496], ["Se", "2e", 0.0244, 0.25, 0.7631], ["Se", "2e", 0.1506, 0.25, 0.5423], ["Se", "2e", 0.4872, 0.25, 0.2368], ["Se", "2e", 0.6632, 0.25, 0.5798], ["Se", "2e", 0.6634, 0.25, 0.099], ["Se", "2e", 0.8465, 0.25, 0.9381]], "relaxed_in": "r²SCAN+rVV10", "starting_structure": "a calculated one from the Alexandria database"}, "values": {"band_gap_eV": 1.69, "gap_type": "indirect", "valence_top_at": "near k = (0, 0.05, 0)", "conduction_bottom_at": "near k = (0.05, 0, 0.2)", "least_direct_gap_eV": 1.72, "least_direct_gap_at": "near k = (0.05, 0, 0.2)", "band_gap_with_spin_orbit_eV": 1.43, "least_direct_gap_with_spin_orbit_eV": 1.46}, "ground_state": {"method": "r²SCAN+rVV10", "program": "dft", "energy_above_hull_meV_per_atom": 13, "band_gap_eV": 1.35, "band_gap_with_spin_orbit_eV": 1.13, "magnetic_order": "none"}, "notes_on_the_results": {"notes": ["At their nearest, the two edges' k-points lie 0.16 Å⁻¹ apart.", "The remaining notes are on the crystal's structure and ground state.", "The crystal's relaxation moved far from the starting structure.", "The crystal's strongest bonds, judged by their lengths, formed chains before its relaxation, and now form a three-dimensional network.", "The ground state's band edges weren't searched for again with spin–orbit coupling, so its gap with that may be too wide."]}, "run_times": {"this_property": ["HSE06 single point with band energies (20 atoms, 36 k-points, bands at 10 k-points): 91 s on 32 vCPUs (AMD EPYC).", "HSE06 single point with band energies (20 atoms, 12 k-points, bands at 2 k-points): 38 s on 16 vCPUs (AMD EPYC).", "HSE06+SOC single point with band energies (20 atoms, 12 k-points, bands at 2 k-points): 19 min on 8 vCPUs (AMD EPYC).", "Together these used 3.5 vCPU-hours."]}}